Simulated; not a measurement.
{"formula": "Zr2NbSn", "space_group": "P4/mmm", "property": "electric field gradients and quadrupole couplings", "method": {"name": "r²SCAN", "program": "dft", "known_error": "In our tests on 74 crystals, 83 quadrupole couplings of various elements lay typically 10% from the measured ones, and within 25% four times in five, though small ones can be far off."}, "notes": ["The gradients are for atoms at rest. Vzz is the tensor's principal value of largest size. A coupling is the size of eQVzz/h, for the isotope's tabulated quadrupole moment Q (Stone, IAEA, INDC(NDS)-0833, 2021).", "Spin–orbit coupling is left out, which can move the gradients at and beside Sn. In our tests it moved some heavy elements' by next to nothing, and Bi's in Bi₂Se₃ by over half."], "caution": "Some of these results are doubtful; see the notes after them.", "values": {"sites": {"Zr": {"Vzz_1e21_V_per_m2": 1.34, "asymmetry": 0.0, "isotope": "91Zr", "quadrupole_coupling_size_MHz": 5.72, "highest_NQR_line_MHz": 1.72}, "Nb": {"Vzz_1e21_V_per_m2": 7.28, "asymmetry": 0.0, "Vzz_axis": "along c (towards a neighbouring Sn)", "isotope": "93Nb", "quadrupole_coupling_size_MHz": 56.3, "highest_NQR_line_MHz": 9.39}, "Sn": {"Vzz_1e21_V_per_m2": -5.57, "asymmetry": 0.0}}}, "structure": {"cell": {"a": 3.639, "c": 6.404}, "sites": [["Zr", "2g", 0, 0, 0.2414], ["Nb", "1c", 0.5, 0.5, 0], ["Sn", "1d", 0.5, 0.5, 0.5]], "relaxed_in": "r²SCAN", "starting_structure": "a calculated one from the Alexandria database"}, "ground_state": {"method": "r²SCAN", "program": "dft", "energy_above_hull_meV_per_atom": 90, "magnetic_order": "none"}, "notes_on_the_results": {"notes": ["By Löwdin's projections, Nb's d orbitals hold 4.44 electrons, and dxy + dx²−y² − (dxz + dyz)/2 − dz² is +0.09, with z along the axis of Vzz. These counts move charge from anions to cations, so they compare only between sites with like neighbours, and to about 0.03 electron. A positive imbalance makes Vzz more positive, but uneven p orbitals, which aren't counted, often outweigh it.", "At Zr and Sn, a coarser mesh of k-points may change the gradient by up to a quarter, or by 0.04 × 10²¹ V/m² where it is small."]}, "run_times": {"this_property": ["r²SCAN single point with electric field gradients (4 atoms, 11,616 k-points): 9 s on 16 vCPUs (AMD EPYC).", "r²SCAN single point with electric field gradients (4 atoms, 4,356 k-points): 25 s on 4 vCPUs (Intel Xeon).", "r²SCAN single point (4 atoms, 2,366 k-points): 18 s on 4 vCPUs (AMD EPYC).", "Together these used 5.3 vCPU-minutes."]}}